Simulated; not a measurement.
{"formula": "TiFeRhAl", "space_group": "F-43m", "property": "point defect", "of": {"defect": "Al vacancy"}, "method": {"name": "HSE06 supercell at one k-point, with the atoms held where r²SCAN left them after a search in PBEsol, and corrected for its size", "program": "VASP 6.6.1, with our DFT code for the band gap and the permittivities, and pydefect 0.10.1 for the correction"}, "notes": ["HSE06 may make the gap of a non-magnetic compound of Fe far too wide, as it does pyrite's by over 1 eV, so levels may lie nearer one edge or both than is given.", "The remaining notes are on the crystal's structure and ground state.", "In an intermetallic compound, boride, carbide or silicide of a transition metal, the gap in r²SCAN can be too wide as well as too narrow."], "caution": "Some of these results are doubtful; see the notes after them.", "structure": {"cell": {"a": 5.924}, "sites": [["Ti", "4a", 0, 0, 0], ["Fe", "4c", 0.25, 0.25, 0.25], ["Rh", "4d", 0.75, 0.75, 0.75], ["Al", "4b", 0.5, 0.5, 0.5]], "relaxed_in": "r²SCAN", "starting_structure": "a calculated one from the Open Quantum Materials Database"}, "values": {"host_band_gap_eV": 1.29, "stable_charges": null, "transition_levels": [{"charges": "0/-1", "above_valence_band_eV": null, "below_conduction_band_eV": null}, {"charges": "-1/-2", "above_valence_band_eV": null, "below_conduction_band_eV": null}]}, "ground_state": {"method": "r²SCAN", "program": "our DFT code", "energy_above_hull_meV_per_atom": 0, "magnetic_order": "none"}, "notes_on_the_results": {"notes": ["Charges from +3 to −3 were calculated, in a supercell of 64 atoms whose images lie 10.3 Å apart. There, at one mean-value k-point, away from Γ, VASP relaxed ten defect structures with PBEsol, and then, with r²SCAN, the best at each charge that the defect held. A relaxation stops, often at its first step in the second functional, once it is predicted to gain under 4 meV more in the first or 8 meV in the second, and that gain is counted. One that runs out of steps may have up to 50 meV left. The size correction (after Kumagai and Oba) uses a static permittivity of 54. Across a direct gap of only 0.40 eV that permittivity may be too large, and so the correction too small.", "VASP then ran HSE06 on two of the defect's structures and on the perfect cell, with the atoms held. Those are the states that were stable in r²SCAN or might become so, and the hybrid hasn't tested any other charge. The valence-band top is the perfect cell's highest level, moved by r²SCAN's step from its k-point to the true top, and the gap of 1.3 eV is HSE06's by our DFT code.", "As the Fermi level rises through the gap, the defect's charge seems to go from 0 to −1, then −2. (0/−1) isn't settled: at a charge of 0, a further hole may well be held like the one before it, but this method can't show by how much. (−1/−2) isn't settled: at a charge of −1, a further hole may well be held like the one before it, but this method can't show by how much. It isn't known whether the defect can turn positive.", "Counting from the valence-band top, the study from r²SCAN's energies, in the same gap, has (0/−1) not settled; (−1/−2) not settled; (−2/−3) not settled. Not all of that study's levels are settled.", "At a charge of −2, with one unpaired electron, its 4 nearest Fe (at first 2.57 Å away) move by under 0.05 Å on average, its 4 nearest Rh (at first 2.57 Å away) move about 0.05 Å inwards, and its 6 nearest Ti (at first 2.96 Å away) move about 0.05 Å inwards.", "At a charge of −2, HSE06 leaves a force of 1.1 eV/Å, net of any in the perfect cell, on an atom, so that state might gain up to some tenths of an eV by relaxing.", "At a charge of −2 the host's own atoms have taken moments in the hybrid, which the runs without spin lack. That can make it far too stable, so these levels and energies can't be trusted. Not every starting structure settled in the search for a distortion that traps a hole at a charge of −3, so a lower state at a charge of −2 may have been missed."], "on_the_method": {"known_error": "This sort of defect wasn't checked systematically, but donors' levels deeper than 0.1 eV were 0.3 eV from measured ones on average, and anion vacancies' 0.5 eV."}}, "run_times": {"this_property": ["Our DFT code, r²SCAN single point (4 atoms, 6×6×6 k-mesh): 3 s on 4 vCPUs (AMD EPYC).", "Our DFT code, HSE06 single point with band energies (4 atoms, 7×7×7 k-mesh, bands at 3 k-points): 51 s on 16 vCPUs (Intel Xeon).", "Our DFT code, r²SCAN single point with band energies (4 atoms, 7×7×7 k-mesh, bands at 4 k-points): 7 s on 4 vCPUs (Intel Xeon).", "Our DFT code, r²SCAN DFPT Γ-point phonons, permittivity and Born charges with their ground state (4 atoms, 9×9×9 k-mesh, 14×14×14 k-mesh for the density and further k-points of its own for the field's response): 73 s on 4 vCPUs (AMD EPYC).", "pydefect, finite-size charge corrections, 13 runs: 1 to 2 s each on 4 vCPUs (AMD EPYC), summing to 25 s.", "Its runs, timed or not, include those on the perfect crystal, and the semilocal search for the defect's structures."]}}